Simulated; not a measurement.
{"formula": "Na2LiMoCl6", "space_group": "R3", "property": "effective masses", "method": {"name": "r²SCAN+U without spin–orbit coupling or phonons, as the bare bands' conductivity masses, averaged over each edge's carriers at 300 K", "program": "The DFT code and BoltzTraP2 26.3.1"}, "notes": ["A carrier's mass is the harmonic mean over directions.", "The distance to the next band is the least at one k-point, among the states within 0.1 eV of the edge.", "A density-of-states mass is that of one band with both spins which would hold as many carriers.", "The moments are held in their order, which a real crystal may have lost at 300 K. Another order, even of nearly the same energy, can halve or double a heavy mass.", "These masses can depend strongly on the U, and with the same U two codes differed by a quarter in one of our tests. Real carriers in such a crystal may hop as small polarons, which are left out.", "Coordinates of k are in the reciprocal axes of the conventional cell.", "The remaining notes are on the crystal's structure and ground state.", "The gap in r²SCAN+U may be too narrow, but a U on Mo or W can also open a gap in a crystal that is really a metal.", "r²SCAN+U can choose the wrong magnetic order, or give one to a crystal that really has none."], "caution": "Some of these results are doubtful; see the notes after them.", "structure": {"cell": {"a": 6.71, "c": 17.554}, "sites": [["Na", "3a", 0, 0, 0], ["Na", "3a", 0, 0, 0.4906], ["Li", "3a", 0, 0, 0.2076], ["Mo", "3a", 0, 0, 0.6945], ["Cl", "9b", 0.0053, 0.3886, 0.4399], ["Cl", "9b", 0.0563, 0.7041, 0.276]], "relaxed_in": "r²SCAN+U (U = 2.7 eV on Mo)", "starting_structure": "a calculated one from the Alexandria database"}, "values": {"electron_mass_mₑ": 4.3, "electron_masses_by_direction_mₑ": {"in the ab plane": 6.4, "along c": 2.5}, "electron_density_of_states_mass_mₑ": 6.2, "effective_density_of_conduction_states_at_300_K_per_cm3": 3.8e+20, "conduction_bottom_at": "zone-boundary point k = (0, 0.5, 1)", "distance_to_the_next_conduction_band_of_its_spin_eV": 0.03, "distance_to_the_conduction_bottom_of_the_other_spin_eV": 0.54, "hole_mass_mₑ": 2.6, "hole_masses_by_direction_mₑ": {"in the ab plane": 2.7, "along c": 2.3}, "hole_density_of_states_mass_mₑ": 3.4, "effective_density_of_valence_states_at_300_K_per_cm3": 1.6e+20, "valence_top_at": "zone-boundary point k = (0, 0.5, 1)", "distance_to_the_next_valence_band_of_its_spin_eV": 0.09, "distance_to_the_valence_top_of_the_other_spin_eV": 1.02}, "ground_state": {"method": "r²SCAN+U", "program": "dft", "energy_above_hull_meV_per_atom": 19, "magnetic_order": "ferromagnetic", "kind_of_order_is_decided_in_this_method": false}, "notes_on_the_results": {"notes": ["HSE06 puts the conduction bottom at zone-boundary point k = (0.5, 0, 0.5), so the electrons' masses may differ from these.", "The remaining notes are on the crystal's structure and ground state.", "The magnetic order is undecided, since the lowest states are too close to rank with confidence.", "The gap depends on the order: in r²SCAN+U and on the same k-points, another state, with opposed spins and no net moment, has a gap that is 0.10 eV wider."], "on_the_method": {"known_error": "We have no test on magnets or on bands as narrow as its electrons', whose masses depend strongly on the functional and the U, and whose real carriers often hop as small polarons."}}, "run_times": {"this_property": ["r²SCAN+U single point with band energies, 5 runs (10 atoms, 6×6×6 k-mesh, spin-polarised): from 11 s (bands at 40 k-points) to 57 s (bands at 320 k-points) on 16 vCPUs, summing to 3.2 min.", "BoltzTraP2, band interpolation and Boltzmann transport (10 atoms, 5 bands, 558 irreducible k-points): 7 s on 4 vCPUs (AMD EPYC).", "Together these used 52 vCPU-minutes."]}}